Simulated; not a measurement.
{"formula": "C32H28N2S4", "space_group": "P-1", "property": "relaxed structure and formation energy", "method": {"name": "r²SCAN+rVV10", "program": "dft", "known_error": "On molecular and organic crystals with hydrogen in our tests, none with a Hubbard U, it put 14 formation energies 0.1 eV per atom below their measured enthalpies, and made volumes 5% too small, on average. Its competing phases and elements may have used any of our builds. Put on one zero, their energies agreed within 0.13 meV per atom in nine of ten, but about one magnetic run in fifty ended in another state."}, "notes": ["The hull is built from a list of measured and predicted phases of these elements, in the same method. Most of those were relaxed by a learned potential and then loosely by DFT, which in a few left the potential's cell as it was.", "The formation energy leaves out zero-point energy, which matters with so much hydrogen.", "The cohesive energy is relative to free atoms, and not to free molecules.", "An organic compound can lie far above the hull and still keep, since its bonds change only over high barriers.", "The groups are judged by their atoms' distances, and leave out bonds to metals.", "A label such as C1 counts that element's sites, in the structure's order.", "The formation energy is relative to graphite, H₂ molecules, N₂ molecules and orthorhombic S₈.", "Our list of phases has no other structure of this formula, so none was compared.", "In a crystal of molecules, the gap in r²SCAN+rVV10 was typically 35 to 45% narrower than by G₀W₀ in our tests."], "structure": {"cell": {"a": 6.329, "b": 9.565, "c": 11.847, "alpha": 90.08, "beta": 103.27, "gamma": 106.97}, "sites": [["C", "2i", 0.0109, 0.189, 0.2504], ["C", "2i", 0.0529, 0.4289, 0.3342], ["C", "2i", 0.1397, 0.3355, 0.2813], ["C", "2i", 0.1616, 0.6216, 0.6427], ["C", "2i", 0.1692, 0.1932, 0.5679], ["C", "2i", 0.2041, 0.8615, 0.726], ["C", "2i", 0.2095, 0.2602, 0.6779], ["C", "2i", 0.2564, 0.163, 0.0896], ["C", "2i", 0.2891, 0.7675, 0.6729], ["C", "2i", 0.3389, 0.6915, 0.0087], ["C", "2i", 0.3375, 0.1471, 0.5356], ["C", "2i", 0.3861, 0.0783, 0.0427], ["C", "2i", 0.4111, 0.7637, 0.2754], ["C", "2i", 0.4207, 0.2837, 0.7565], ["C", "2i", 0.4265, 0.8536, 0.003], ["C", "2i", 0.454, 0.8319, 0.3856], ["H", "2i", 0.0061, 0.1763, 0.507], ["H", "2i", 0.0778, 0.2945, 0.704], ["H", "2i", 0.1567, 0.5414, 0.3592], ["H", "2i", 0.1281, 0.1849, 0.0183], ["H", "2i", 0.1751, 0.6632, 0.0319], ["H", "2i", 0.2273, 0.5482, 0.6009], ["H", "2i", 0.2487, 0.7498, 0.2147], ["H", "2i", 0.3048, 0.9749, 0.7497], ["H", "2i", 0.3084, 0.3778, 0.2658], ["H", "2i", 0.3155, 0.6323, 0.9256], ["H", "2i", 0.3039, 0.0945, 0.4496], ["H", "2i", 0.3223, 0.8685, 0.4095], ["H", "2i", 0.3707, 0.2676, 0.1323], ["H", "2i", 0.457, 0.8093, 0.6564], ["N", "2i", 0.317, 0.9333, 0.0451], ["S", "2i", 0.1091, 0.0568, 0.1912], ["S", "2i", 0.4605, 0.3804, 0.8904]], "relaxed_in": "r²SCAN+rVV10", "before_relaxation": {"source": "a measured one from the Crystallography Open Database", "space_group": "P-1", "cell": {"a": 6.428, "b": 9.715, "c": 12.06, "alpha": 91.15, "beta": 102.75, "gamma": 107.22}, "sites": [["C", "2i", 0.0192, 0.1905, 0.2487], ["C", "2i", 0.055, 0.4271, 0.3298], ["C", "2i", 0.1426, 0.3353, 0.2777], ["C", "2i", 0.153, 0.6242, 0.646], ["C", "2i", 0.1827, 0.1992, 0.572], ["C", "2i", 0.1901, 0.8605, 0.7267], ["C", "2i", 0.2211, 0.2624, 0.6815], ["C", "2i", 0.2574, 0.1614, 0.0883], ["C", "2i", 0.275, 0.7681, 0.6737], ["C", "2i", 0.3432, 0.695, 0.0095], ["C", "2i", 0.3457, 0.1521, 0.5398], ["C", "2i", 0.3873, 0.0775, 0.0418], ["C", "2i", 0.4119, 0.7672, 0.2729], ["C", "2i", 0.4248, 0.2815, 0.7592], ["C", "2i", 0.4298, 0.8558, 0.0036], ["C", "2i", 0.4543, 0.8322, 0.3828], ["H", "2i", 0.0444, 0.1883, 0.5188], ["H", "2i", 0.1076, 0.2929, 0.7038], ["H", "2i", 0.1394, 0.5263, 0.349], ["H", "2i", 0.1444, 0.1797, 0.025], ["H", "2i", 0.2003, 0.6719, 0.0339], ["H", "2i", 0.2116, 0.5607, 0.6106], ["H", "2i", 0.2729, 0.7561, 0.2203], ["H", "2i", 0.2759, 0.9593, 0.7462], ["H", "2i", 0.2865, 0.3718, 0.2621], ["H", "2i", 0.3112, 0.6457, 0.9322], ["H", "2i", 0.3197, 0.1089, 0.4646], ["H", "2i", 0.3438, 0.8662, 0.4048], ["H", "2i", 0.3605, 0.256, 0.1261], ["H", "2i", 0.4176, 0.8043, 0.6566], ["N", "2i", 0.3192, 0.934, 0.0451], ["S", "2i", 0.1186, 0.0599, 0.1905], ["S", "2i", 0.4624, 0.3755, 0.8928]]}}, "values": {"formation_energy_eV_per_atom": 0.016, "energy_above_hull_meV_per_atom": 180, "cohesive_energy_eV_per_atom": 5.04, "band_gap_eV": 2.85, "gap_is_direct": false, "least_direct_gap_eV": 2.86, "density_g_per_cm3": 1.42, "volume_Å3_per_atom": 10.09, "magnetic_order": "none", "covalent_groups_of_non_metals_per_formula_unit": {"C32H28N2S4": 1}, "dimensions_of_bonding": 0, "is_polar": false, "nearest_neighbours_Å": {"C–H": 1.08, "C–N": 1.33, "C–C": 1.39, "C–S": 1.76}, "neighbours": {"C1 and C14": "2 C at 1.40 Å (119 to 120° apart) and 1 S at 1.76 to 1.77 Å", "C2, C3, C4, C5, C6, C7, C9, C11, C13 and C16": "1 H at 1.08 Å and 2 C at 1.39 to 1.40 Å (C–C–C 119 to 121°)", "C8 and C10": "2 H at 1.09 to 1.10 Å (108° apart), 1 C at 1.49 to 1.50 Å and 1 S at 1.82 Å (C–C–S 110 to 112°)", "C12 and C15": "1 N at 1.33 Å and 2 C at 1.40 to 1.50 Å", "H1, H2, H3, H4, H5, H6, H7, H8, H9, H10, H11, H12, H13 and H14": "1 C at 1.08 to 1.10 Å", "N": "2 C at 1.33 Å (119° apart)", "S1 and S2": "2 C at 1.76 to 1.82 Å (101 to 104° apart)"}, "lowest_mixture_of_other_formulas": [{"formula": "C", "share_of_atoms": 0.409}, {"formula": "CH4", "space_group": "I-43m", "share_of_atoms": 0.379, "formation_energy_eV_per_atom": -0.258, "structure_is_from": "the Materials Project"}, {"formula": "(NH4)2S5", "space_group": "P2_1/c", "share_of_atoms": 0.171, "formation_energy_eV_per_atom": -0.3, "structure_is_from": "the Materials Project"}, {"formula": "(NH4)2S", "space_group": "Fm-3m", "share_of_atoms": 0.042, "formation_energy_eV_per_atom": -0.377, "structure_is_from": "OQMD"}], "energy_above_that_mixture_meV_per_atom": 180}, "measured": ["Measured at 173 K: a = 6.428 Å, b = 9.715 Å, c = 12.060 Å, α = 91.15°, β = 102.75° and γ = 107.22° (Acta Crystallographica C, 2007; COD 2015894). The relaxed volume is 4.7% smaller. In the measured cell, the relaxed fractional coordinates put every atom but H within 0.10 Å of its measured place, and every H within 0.25 Å. A measured place of H is often rough, above all where it was found with X-rays, which hardly see H and put it too near the atom that it is bonded to."], "notes_on_the_results": {"notes": ["DFT reaches this structure both by itself and after a learned potential has taken the relaxation's first steps. No distortion of lower symmetry was looked for, except any that an order of spins or orbitals brings, so the crystal may be unstable against one.", "The strongest bonds, judged by their lengths, form separate C₃₂H₂₈N₂S₄ groups, and the shortest contact between those is H–H at 2.19 Å. Between atoms other than H it is C–C at 3.23 Å.", "No moments survive from a start with parallel spins.", "The band gap is indirect, from the zone-boundary point k = (−0.5, 0.5, 0.5) to the zone-boundary point k = (0.5, −0.5, 0). At their nearest, the two edges' k-points lie 0.27 Å⁻¹ apart. The least direct gap lies at a point near k = (−0.46, 0.53, 0.23). Here k is in the reciprocal axes of the conventional cell."]}, "run_times": {"relaxation_and_ground_state": ["The learned potential PET-MAD, first guess at the structure, which DFT may not use (66 atoms): 30 s on 4 vCPUs (Intel Xeon).", "r²SCAN+rVV10 single point, 2 runs (66 atoms, 16 k-points, spin-polarised): 9 to 34 s each on 16 vCPUs.", "r²SCAN+rVV10 relaxation, 5 runs (66 atoms): from 18 s (16 k-points, 12 steps) to 50 s (72 k-points, 2 steps) on 16 vCPUs, summing to 2.5 min.", "r²SCAN+rVV10 single point with band energies, 3 runs (66 atoms, 16 k-points): from 30 s (bands at 30 k-points) to 83 s (bands at 94 k-points) on 16 vCPUs (Intel Xeon), summing to 2.5 min.", "Together these used 94 vCPU-minutes."]}}